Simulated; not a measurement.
{"formula": "HfZrO4", "space_group": "I4_1md", "property": "surface energy and band edges", "of": {"face": "(1 0 1)", "terminations": ["2 O, with 2 O at 0.33 Å and Hf3Zr at 0.90 Å beneath it as cut", "2 O, with 2 O at 0.32 Å and HfZr3 at 0.91 Å beneath it as cut"]}, "method": {"name": "r²SCAN on a slab, with HSE06 for the band edges that are marked so", "program": "dft", "known_error": "In our tests on ten faces, ionisation energies were on average 0.4 eV off in HSE06 and 0.8 in r²SCAN, and up to 1.1 and 1.7 too low (MgO), and seven faces' affinities 0.3 and 0.4 eV off on average, and up to 0.9 and 1.2; the surface energy is untested."}, "notes": ["The band edges are the crystal's own, and leave out the face's states in the gap, which either side may hold.", "The cut breaks 8.8 Hf–O (2.06 to 2.39 Å) and 8.8 Zr–O (2.07 to 2.41 Å) bonds per nm², for the two new faces together.", "The slab's two sides differ, so its energy and stress are their means, and any pair of numbers is in the order of the terminations.", "The slab is bare and stoichiometric. A learned potential (PET-OMat) chose its cut and starting positions, from which r²SCAN relaxed it, with its middle held. A reconstruction may have been missed.", "The values leave out spin–orbit coupling.", "The remaining notes are on the crystal's structure and ground state.", "The gap in r²SCAN is typically 20 to 30% too narrow, by our tests."], "structure": {"cell": {"a": 7.178, "c": 10.43}, "sites": [["Hf", "8b", 0, 0.2502, 0], ["Zr", "8b", 0, 0.2498, 0.499], ["O", "4a", 0, 0, 0.0969], ["O", "4a", 0, 0, 0.3484], ["O", "4a", 0, 0, 0.5986], ["O", "4a", 0, 0, 0.8471], ["O", "16c", 0.2482, 0.2511, 0.1512]], "relaxed_in": "r²SCAN", "starting_structure": "a calculated one from the Materials Project", "slab": {"atoms": 72, "thickness_A": 17.7, "surface_cell": {"a": 7.18, "b": 7.28, "gamma": 119.5}}}, "values": {"mean_surface_energy_J_per_m2": 1.31, "ionisation_energy_eV": [7.56, 7.51], "electron_affinity_eV": [2.74, 2.69], "ionisation_energy_hse06_eV": [8.23, 8.19], "electron_affinity_hse06_eV": [2.31, 2.26], "filled_surface_states_above_valence_top_eV": 0.55, "mean_tensile_surface_stress_averaged_over_directions_N_per_m": 4.8, "outer_atoms_move_out_from_slab_middle_A": [{"O": -0.07}, {"O": -0.06}]}, "ground_state": {"method": "r²SCAN", "program": "dft", "energy_above_hull_meV_per_atom": 37, "magnetic_order": "none"}, "notes_on_the_results": {"notes": ["Another cut of this face gives 1.31 J/m², as the mean of its two sides.", "The remaining notes are on the crystal's structure and ground state.", "The crystal's relaxation began in space group Cm with 24 atoms in the primitive cell, and ended within 0.03 Å of the higher symmetry of space group I4_1md."]}, "run_times": {"this_property": ["The learned potential PET-OMat, first guess at the structure, which DFT may not use (24 atoms): 17 s on 4 vCPUs (AMD EPYC).", "The learned potential PET-OMat, screening and relaxations of candidate slabs, 3 runs (at most 128 atoms): from 2.5 min (1 face) to 8.1 min (13 faces) on 16 vCPUs (AMD EPYC), summing to 17 min.", "r²SCAN single point, 13 runs (cell with vacuum): from 11 s (48 atoms, 9 k-points) to 2.9 min (144 atoms, 9 k-points) on 16 vCPUs, summing to 10 min.", "r²SCAN single point, 6 runs: from 21 s (48 atoms, 4 k-points, cell with vacuum) to 98 s (24 atoms, 45 k-points) on 4 vCPUs (Intel Xeon), summing to 4.7 min.", "r²SCAN relaxation in a fixed cell, 8 runs (9 k-points, cell with vacuum): from 17 s (48 atoms, 6 steps) to 11 min (144 atoms, 8 steps) on 16 vCPUs, summing to 21 min.", "r²SCAN single point with band energies, 4 runs (9 k-points, cell with vacuum): from 41 s (72 atoms, bands at 13 k-points) to 3.4 min (144 atoms, bands at 15 k-points) on 16 vCPUs, summing to 6.6 min.", "r²SCAN single point with band energies, 2 runs (24 atoms, bands at 1 k-point): 23 s (24 k-points) and 26 s (3×3×3 k-mesh) on 4 vCPUs (Intel Xeon).", "HSE06 single point with band energies (24 atoms, 24 k-points, bands at 3 k-points): 28 s on 16 vCPUs (AMD EPYC).", "HSE06 single point, 4 runs (cell with vacuum): from 31 s to 77 s (both of those: 48 atoms, 4 k-points) on 16 vCPUs, summing to 3.8 min.", "Together these used 16 vCPU-hours.", "These runs were for 4 cuts of its faces together."]}}